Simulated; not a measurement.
{"material": "amorphous SiO₂/largely crystalline HfO₂ with an oxide layer of 75% Sc and 25% Ta", "family": "dipole layers between amorphous silica and largely crystalline hafnia", "design": {"dopant": "Ta", "codopant": "Sc", "share": 75}, "added_cations_1e14_per_cm2": {"Sc": 5.44, "Ta": 1.81}, "method": "Learned potentials made this structure. NEP89 quenched the two films, and PET-MAD relaxed them, and then, with every mass set to 25 u, melted the middle of the stack at 5000 K, held it at 3200 K for 4.5 ps, cooled it to 1400 K in 9 ps and then to 100 K, and relaxed it. r²SCAN at 500 eV (PAW, Γ point, dipole correction) then relaxed it for up to 12 steps, towards 0.12 eV/Å. Atoms tagged 0 stayed where the potentials put them, and those tagged 2 moved as one body. The undoped stacks' and crystalline oxides' values were calculated beforehand in the DFT code, with the same PAW files. A threshold shift is the vacuum step of a blank, which is the same stack with a layer of HfO₂, less this stack's.", "check_against_measurements": "This method missed its check: for six elements, differences between mean shifts were 0.32 V off, where 0.25 was allowed and predicting no change gives 0.44. That supports a large change's direction, and not its size. The other quantities are unchecked. Measured with Sc alone, in other stacks: −0.05 V for a whole film of its oxide, with fixed charge taken out (Adachi et al., ECS Transactions 11(4), 157, 2007).", "limits": "There is no silicon channel, gate metal or fixed charge, and the layer was put at the interface by hand. The potentials have no explicit long-range electrostatics. PET-MAD's energies favour large dipoles more than r²SCAN's do, so it probably exaggerates differences between layers. The slab's free faces can set its gap. The melt's height is fixed by an assumed volume for each oxide, which the added thickness mostly repeats.", "note": "This is one small glass. Its step scatters from glass to glass by 0.6 to 1.2 V, depending on the layer, so only the mean of many is a prediction. A state's shares are as the DFT code divides it among the atoms, and another division would give other shares.", "zero_of_the_shifts": "The blank only adds HfO₂ to HfO₂, which should shift nothing, yet its vacuum step lies 0.26 ± 0.05 V from that of the stack with no layer, for an unknown cause. So the zero of these shifts is unsure by about that much, and those from the blank were mostly more negative than the measured ones. This layer's mean shift is negative from the blank and positive from the stack with no layer, so the calculation doesn't show which way it moves a threshold.", "threshold_shift_of_all_cells_V": {"mean": -0.131, "standard_error": 0.081, "cells": 126, "mean_from_the_stack_with_no_layer": 0.129}, "r2SCAN": {"vacuum_step_hafnia_less_silica_eV": -2.184, "slab_gap_eV": 4.124, "highest_filled_state_shares": {"O": 0.95, "Si": 0.02, "Hf": 0.0, "Sc": 0.02, "Ta": 0.0}, "lowest_empty_state_shares": {"O": 0.41, "Si": 0.0, "Hf": 0.56, "Sc": 0.02, "Ta": 0.01}, "threshold_shift_V": 1.416, "largest_force_left_eV_per_angstrom": 0.092, "dopants": {"Sc": {"effective_coordination_number": 5.01, "oxygen_bond_angstrom": 2.068, "share_of_its_oxygens_on_Si": 0.43, "share_of_its_oxygens_on_Hf": 0.43}, "Ta": {"effective_coordination_number": 4.56, "oxygen_bond_angstrom": 1.926, "share_of_its_oxygens_on_Si": 0.1, "share_of_its_oxygens_on_Hf": 0.7}}, "Si_O_Si_bridges": 41, "oxygens_on_one_Si": 14, "O_O_bonds": 0}, "structure_from_the_learned_potentials": {"cell_angstrom": [10.5, 10.5, 29.0], "elements": "O Si Si O O Si Si O O Si O O O O O O Si Si O O O O O Si O O O O O Si O O Si Si Si O O O O O Si O Si O O Si O Si O O O O O O Si Si Si O Si O Si O O O O O Si Si Si O O O O O Hf O O O O O Hf O Hf O Hf O O O O Hf O O O O O Hf O Hf Hf O Hf O O Hf Hf O O O O Hf O O Hf O O Hf Hf O Hf Hf O Hf Hf O O O Hf O O O O Hf O Hf O O Hf Hf O O O O O O Sc O O O O O Sc Sc O O Ta O O Ta O O Sc O Sc O O Sc", "tags": "1000100101101101111100110000111110100111001011001001100111001011001001112222122121212212112222211222212112121122122112121111112121122112221111111111111111111111111111", "positions_angstrom": [[1.289, 3.097, 11.069], [0.858, 0.258, 6.599], [0.683, 7.931, 6.251], [0.767, 7.976, 7.881], [1.982, 10.362, 14.777], [5.648, 7.048, 6.506], [1.409, 3.101, 6.664], [5.589, 7.996, 11.891], [6.904, 7.275, 5.453], [5.857, 5.003, 13.112], [2.265, 0.196, 12.164], [8.52, 2.298, 8.126], [7.893, 1.795, 13.306], [6.668, 10.376, 12.06], [2.857, 6.079, 7.971], [4.415, 10.025, 10.83], [1.406, 7.01, 11.872], [7.937, 0.906, 11.987], [0.305, 8.199, 11.962], [2.12, 9.231, 10.037], [10.346, 3.455, 6.406], [1.143, 9.414, 5.717], [4.444, 5.665, 12.622], [9.588, 9.073, 11.285], [4.306, 6.373, 5.85], [8.108, 4.556, 6.905], [7.948, 8.412, 7.538], [8.141, 2.042, 5.653], [8.826, 6.754, 17.806], [7.995, 2.855, 9.593], [8.932, 3.8, 10.563], [1.612, 6.314, 10.382], [4.271, 7.01, 11.741], [8.178, 8.204, 5.917], [5.876, 9.421, 11.047], [1.36, 10.481, 8.122], [1.685, 6.778, 5.723], [2.938, 1.43, 9.922], [6.478, 9.323, 9.556], [2.874, 7.65, 12.261], [8.206, 0.493, 6.207], [6.148, 6.028, 7.654], [9.512, 1.496, 18.016], [6.993, 0.261, 7.302], [1.033, 5.816, 12.914], [2.909, 0.003, 10.688], [1.627, 2.932, 8.251], [8.802, 3.104, 6.73], [9.995, 9.289, 9.729], [5.395, 8.51, 7.235], [6.852, 3.969, 9.156], [6.719, 4.842, 11.741], [4.174, 6.635, 10.169], [9.749, 0.4, 6.721], [2.838, 5.842, 6.377], [2.218, 2.893, 9.778], [8.185, 5.199, 11.02], [8.872, 5.905, 12.315], [6.639, 9.308, 7.97], [1.596, 1.596, 6.031], [2.806, 0.617, 13.604], [2.412, 4.269, 6.091], [8.211, 8.313, 11.5], [7.629, 1.607, 10.527], [9.667, 7.594, 5.728], [8.064, 9.692, 5.212], [2.936, 5.779, 9.552], [0.899, 9.18, 8.972], [7.376, 5.182, 8.222], [8.102, 5.99, 9.523], [9.131, 1.678, 16.493], [3.223, 4.199, 9.79], [4.607, 6.584, 21.977], [4.277, 8.333, 23.787], [3.128, 10.083, 23.362], [7.086, 4.834, 23.741], [8.413, 4.728, 19.27], [9.53, 8.336, 23.785], [7.128, 10.087, 21.782], [4.396, 0.214, 13.821], [0.464, 1.334, 22.255], [2.489, 4.575, 14.765], [5.721, 4.833, 22.263], [9.369, 10.331, 18.369], [3.131, 3.083, 23.359], [1.833, 4.839, 23.738], [1.967, 4.466, 17.896], [7.134, 6.578, 21.78], [3.601, 6.539, 18.137], [2.57, 9.398, 16.345], [4.604, 3.084, 21.968], [4.603, 10.086, 21.977], [9.856, 6.587, 21.972], [1.832, 1.334, 23.728], [9.529, 4.839, 23.788], [2.052, 9.933, 19.662], [0.081, 2.711, 18.349], [8.384, 6.584, 23.365], [5.719, 1.336, 22.266], [9.527, 1.329, 23.783], [8.383, 3.085, 23.37], [5.982, 3.153, 18.073], [1.879, 3.088, 21.775], [4.414, 4.524, 18.548], [5.027, 1.287, 17.926], [7.134, 3.084, 21.783], [6.218, 6.804, 17.875], [9.855, 3.088, 21.979], [8.817, 7.144, 14.827], [10.023, 8.32, 18.424], [9.849, 10.084, 21.966], [7.088, 8.333, 23.733], [1.775, 3.159, 19.598], [1.879, 10.081, 21.774], [1.883, 6.583, 21.775], [7.144, 3.237, 19.702], [7.402, 6.588, 19.491], [4.273, 1.338, 23.787], [4.829, 8.292, 18.511], [3.131, 6.583, 23.363], [3.2, 4.801, 20.135], [3.98, 3.213, 15.094], [2.164, 6.476, 19.704], [5.512, 3.648, 13.928], [0.612, 4.88, 20.1], [1.194, 1.23, 20.112], [0.47, 4.838, 22.26], [4.627, 9.034, 16.274], [1.836, 8.336, 23.732], [4.178, 4.649, 16.519], [0.664, 8.42, 20.126], [8.382, 10.083, 23.364], [7.085, 1.338, 23.742], [7.531, 10.255, 19.669], [3.593, 10.198, 18.296], [4.276, 4.829, 23.782], [0.468, 8.337, 22.257], [5.717, 8.335, 22.263], [6.197, 9.97, 18.274], [3.616, 2.578, 18.881], [5.92, 4.942, 20.042], [6.027, 1.326, 20.101], [6.946, 9.058, 14.525], [3.262, 8.268, 19.91], [10.195, 5.002, 18.05], [5.957, 8.166, 20.139], [0.856, 6.764, 18.18], [10.238, 3.523, 13.876], [3.871, 1.618, 16.299], [1.186, 9.495, 17.786], [1.407, 3.739, 12.912], [9.858, 5.53, 14.193], [0.407, 5.405, 16.063], [8.463, 8.372, 19.76], [5.666, 10.167, 15.128], [6.475, 6.117, 14.144], [2.712, 2.24, 13.725], [2.255, 5.653, 16.357], [8.376, 1.708, 19.23], [8.348, 4.561, 15.588], [8.698, 2.694, 14.857], [9.351, 0.067, 11.923], [7.652, 7.576, 13.223], [6.341, 1.007, 16.178], [2.34, 7.511, 15.869], [7.522, 6.252, 16.016]]}, "structure_after_r2SCAN": {"cell_angstrom": [10.5, 10.5, 29.0], "elements": "O Si Si O O Si Si O O Si O O O O O O Si Si O O O O O Si O O O O O Si O O Si Si Si O O O O O Si O Si O O Si O Si O O O O O O Si Si Si O Si O Si O O O O O Si Si Si O O O O O Hf O O O O O Hf O Hf O Hf O O O O Hf O O O O O Hf O Hf Hf O Hf O O Hf Hf O O O O Hf O O Hf O O Hf Hf O Hf Hf O Hf Hf O O O Hf O O O O Hf O Hf O O Hf Hf O O O O O O Sc O O O O O Sc Sc O O Ta O O Ta O O Sc O Sc O O Sc", "tags": "1000100101101101111100110000111110100111001011001001100111001011001001112222122121212212112222211222212112121122122112121111112121122112221111111111111111111111111111", "positions_angstrom": [[1.357, 3.028, 10.994], [0.858, 0.258, 6.599], [0.683, 7.931, 6.251], [0.767, 7.976, 7.881], [1.893, 10.373, 14.615], [5.648, 7.048, 6.506], [1.409, 3.101, 6.664], [5.645, 7.996, 11.876], [6.904, 7.275, 5.453], [5.961, 4.965, 12.993], [2.208, 0.175, 11.989], [8.52, 2.298, 8.126], [7.921, 1.821, 13.236], [6.632, 10.398, 12.146], [2.857, 6.079, 7.971], [4.456, 10.019, 10.807], [1.481, 7.018, 11.806], [7.954, 0.907, 11.948], [0.346, 8.181, 11.923], [2.192, 9.171, 9.948], [10.346, 3.455, 6.406], [1.143, 9.414, 5.717], [4.552, 5.688, 12.602], [9.624, 9.077, 11.273], [4.306, 6.373, 5.85], [8.108, 4.556, 6.905], [7.948, 8.412, 7.538], [8.141, 2.042, 5.653], [9.239, 6.683, 17.524], [7.977, 2.83, 9.572], [8.962, 3.731, 10.52], [1.667, 6.318, 10.328], [4.337, 7.01, 11.706], [8.178, 8.204, 5.917], [5.91, 9.414, 11.047], [1.36, 10.481, 8.122], [1.685, 6.778, 5.723], [3.046, 1.408, 9.811], [6.532, 9.35, 9.567], [2.942, 7.666, 12.2], [8.206, 0.493, 6.207], [6.148, 6.028, 7.654], [9.946, 1.411, 17.714], [6.993, 0.261, 7.302], [1.205, 5.782, 12.819], [2.954, -0.022, 10.565], [1.627, 2.932, 8.251], [8.802, 3.104, 6.73], [10.016, 9.34, 9.732], [5.395, 8.51, 7.235], [6.852, 3.969, 9.156], [6.824, 4.988, 11.622], [4.245, 6.607, 10.144], [9.749, 0.4, 6.721], [2.838, 5.842, 6.377], [2.299, 2.863, 9.72], [8.32, 5.188, 10.92], [9.074, 5.863, 12.176], [6.639, 9.308, 7.97], [1.596, 1.596, 6.031], [2.78, 0.52, 13.432], [2.412, 4.269, 6.091], [8.236, 8.321, 11.424], [7.586, 1.572, 10.496], [9.667, 7.594, 5.728], [8.064, 9.692, 5.212], [2.995, 5.763, 9.53], [0.899, 9.18, 8.972], [7.376, 5.182, 8.222], [8.218, 5.96, 9.438], [9.476, 1.497, 16.211], [3.288, 4.183, 9.769], [5.029, 6.523, 21.606], [4.698, 8.272, 23.416], [3.55, 10.023, 22.99], [7.507, 4.773, 23.37], [8.808, 4.658, 18.944], [9.952, 8.276, 23.414], [7.55, 10.026, 21.411], [4.281, -0.126, 13.711], [0.886, 1.273, 21.884], [2.781, 4.497, 14.524], [6.143, 4.772, 21.892], [9.843, 10.262, 18.101], [3.553, 3.022, 22.988], [2.255, 4.778, 23.366], [2.377, 4.44, 17.564], [7.556, 6.517, 21.409], [4.019, 6.466, 17.789], [3.005, 9.504, 15.966], [5.026, 3.023, 21.597], [5.024, 10.026, 21.606], [10.277, 6.526, 21.601], [2.254, 1.273, 23.356], [9.951, 4.778, 23.417], [2.476, 9.872, 19.302], [0.494, 2.658, 17.956], [8.806, 6.523, 22.994], [6.141, 1.275, 21.895], [9.949, 1.269, 23.412], [8.804, 3.024, 22.999], [6.38, 3.077, 17.695], [2.301, 3.027, 21.404], [4.816, 4.455, 18.2], [5.422, 1.201, 17.547], [7.556, 3.023, 21.412], [6.612, 6.726, 17.587], [10.277, 3.027, 21.608], [9.021, 7.028, 14.665], [10.466, 8.262, 18.066], [10.27, 10.023, 21.596], [7.51, 8.273, 23.362], [2.181, 3.108, 19.224], [2.301, 10.02, 21.403], [2.305, 6.522, 21.404], [7.54, 3.165, 19.327], [7.84, 6.536, 19.182], [4.695, 1.277, 23.416], [5.232, 8.257, 18.149], [3.553, 6.522, 22.992], [3.612, 4.739, 19.79], [4.18, 3.084, 14.87], [2.575, 6.408, 19.338], [5.637, 3.518, 13.626], [1.017, 4.83, 19.738], [1.59, 1.172, 19.741], [0.892, 4.777, 21.889], [5.07, 9.083, 15.961], [2.257, 8.275, 23.361], [4.555, 4.586, 16.183], [1.09, 8.339, 19.766], [8.804, 10.022, 22.992], [7.507, 1.277, 23.371], [7.952, 10.176, 19.313], [4.05, 10.154, 18.034], [4.697, 4.769, 23.411], [0.89, 8.276, 21.886], [6.139, 8.274, 21.892], [6.66, 9.929, 17.887], [4.02, 2.527, 18.518], [6.323, 4.863, 19.7], [6.438, 1.262, 19.734], [7.296, 8.959, 14.321], [3.683, 8.198, 19.548], [10.549, 4.929, 17.648], [6.393, 8.161, 19.77], [1.304, 6.719, 17.79], [10.417, 3.454, 13.729], [4.039, 1.428, 16.04], [1.656, 9.425, 17.443], [1.603, 3.688, 12.797], [10.102, 5.462, 14.068], [0.789, 5.427, 15.762], [8.902, 8.309, 19.423], [5.986, 10.142, 14.634], [6.668, 5.94, 14.095], [2.887, 2.144, 13.528], [2.657, 5.697, 16.068], [8.81, 1.647, 18.917], [8.731, 4.453, 15.632], [8.917, 2.632, 14.739], [9.352, 0.062, 11.911], [7.821, 7.386, 13.088], [6.556, 1.024, 15.718], [2.822, 7.546, 15.568], [7.784, 6.134, 15.887]]}, "run_times": ["melt and quench of 2 cells with the learned potential PET-MAD, 64 runs (166 atoms): 2,144 to 5,477 s each on 4 vCPUs (AMD EPYC, Intel Xeon).", "r²SCAN relaxation, 127 runs (166 atoms): 121 to 1,001 s each on 16 vCPUs (AMD EPYC, Intel Xeon).", "HSE06 single point, 4 runs (166 atoms): 422 to 528 s each on 16 vCPUs (AMD EPYC)."]}